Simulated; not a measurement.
{"formula": "TiGe2", "space_group": "Cmcm", "property": "electron–phonon coupling and superconductivity", "method": {"name": "Harmonic phonons and their coupling to the electrons by linear response in r²SCAN, without spin–orbit coupling, and then the isotropic Eliashberg equations, with an assumed μ* of 0.13, the conventional value (arXiv:cond-mat/9604124), which we take at the phonons' root mean square energy", "program": "dft", "known_error": "In our tests on 39 superconductors it gave 0.3 to 5.5 times the measured transition temperature, and typically 1.3 times, on 20 its λ was typically 1.5 times the value inferred from experiment, and a few metals that hardly superconduct, or don't, got transitions of up to 12 K."}, "notes": ["The mesh of phonons stands for a supercell 11 Å wide. The electrons' smearing of 0.4 eV, with which the phonons were calculated, can hide a weak charge-density wave. For the sums over the Fermi surface, the phonons and their coupling were interpolated onto a much denser mesh.", "A transition temperature of zero means that none was found down to 0.1 K."], "caution": "Some of these results are doubtful; see the notes after them.", "structure": {"cell": {"a": 3.657, "b": 14.356, "c": 3.674}, "sites": [["Ti", "4c", 0, 0.1063, 0.25], ["Ge", "4c", 0, 0.4387, 0.25], ["Ge", "4c", 0, 0.7497, 0.25]], "relaxed_in": "r²SCAN", "starting_structure": "a calculated one from the Open Quantum Materials Database"}, "values": {"electron_phonon_coupling_lambda": 0.22, "lambda_by_the_element_that_moves": {"Ti": 0.09, "Ge": 0.13}, "three_lowest_branches_share_of_lambda_percent": 16, "most_strongly_coupled_share_of_the_zone_that_gives_half_of_lambda_percent": 34, "superconducting_temperature_K": 0.0, "superconducting_temperature_at_other_mu_star_K": {"0.10": 0, "0.16": 0}, "superconducting_temperature_anisotropic_K": 0.0, "sommerfeld_coefficient_with_phonon_enhancement_mJ_per_K2_per_mol_of_formula_units": 2.4, "states_of_both_spins_at_fermi_level_per_eV_per_atom": 0.27, "plasma_energy_eV": 3.0, "root_mean_square_fermi_speed_1e6_m_per_s": 0.45, "coupling_weighted_logarithmic_mean_phonon_energy_meV": 22, "coupling_weighted_root_mean_square_phonon_energy_meV": 25, "lambda_times_mean_square_phonon_energy_meV2": 140, "phonon_energy_below_which_half_of_lambda_lies_meV": 27, "highest_phonon_energy_meV": 35}, "ground_state": {"method": "r²SCAN", "program": "dft", "energy_above_hull_meV_per_atom": 39, "magnetic_order": "none"}, "notes_on_the_results": {"notes": ["With an eighth of the points on the mesh for the Fermi surface, λ comes out 1% lower. The full mesh's density of states is within 3% of the converged one. The phonons' own mesh wasn't refined. The phonons were calculated directly at none of the wavevectors that would double the primitive cell, so an instability there could be missed."]}, "run_times": {"this_property": ["r²SCAN single point, 2 runs (6 atoms): 8 s (100 k-points) and 27 s (1,080 k-points) on 4 vCPUs (Intel Xeon).", "r²SCAN relaxation (6 atoms, 384 k-points, 4 steps): 18 s on 4 vCPUs (Intel Xeon).", "r²SCAN DFPT electron–phonon coupling with its ground state, Boltzmann resistivity and Eliashberg equations (6 atoms, 405 k-points, 15-point q-mesh, 7,680-point fine k- and q-mesh): 39 min on 60 vCPUs (Intel Xeon).", "Together these used 39 vCPU-hours."]}}